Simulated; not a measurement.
{"formula": "SnTaS2", "space_group": "P6_3/mmc", "property": "vacancy", "of": {"defect": "S vacancy", "charge": 0}, "method": {"name": "r²SCAN supercell, relaxed in a fixed cell", "program": "dft", "known_error": "In 25 pure metals the vacancy's energy was 0.3 eV from the measured one on average and up to 1.1 eV off; no alloy or metallic compound was checked, and of magnetic compounds only two oxides, whose O vacancies were 0.3 and 0.9 eV too high."}, "notes": ["It is in a supercell of 72 atoms that repeats every 10.0 Å.", "In the compound the chemical potential of S is at most its element's, and wherever it is lower, the vacancy costs less by as much.", "The values leave out spin–orbit coupling."], "caution": "Some of these results are doubtful; see the notes after them.", "structure": {"cell": {"a": 3.328, "c": 17.516}, "sites": [["Sn", "2a", 0, 0, 0], ["Ta", "2c", "1/3", "2/3", 0.25], ["S", "4e", 0, 0, 0.1615]], "relaxed_in": "r²SCAN", "starting_structure": "a measured one from the Crystallography Open Database"}, "values": {"formation_energy_with_its_atom_put_in_its_element_eV": 3.61, "the_same_with_no_atom_moved_eV": 4.13, "element_as": "orthorhombic S₈ (space group Fddd)", "change_of_net_moment_muB": 0.0}, "ground_state": {"method": "r²SCAN", "program": "dft", "energy_above_hull_meV_per_atom": 2, "magnetic_order": "none"}, "notes_on_the_results": {"notes": ["The energy with no atom moved is rough, since it adds the gain by relaxing as found on the relaxation's coarser k-points.", "Relaxing moves the nearest atoms: 3 Ta by 0.04 Å inwards; 1 Sn by 1.86 Å inwards. The distances that shorten by 0.4 Å or more, to under 3.6 Å, are 3 Sn–Ta from 4.78 to 3.15 Å and 6 S–Sn from 4.37 to 3.44 Å.", "The final run's finer k-points raised the vacancy's energy by 0.32 eV, which is included. A learned potential (PET-OMat) gave DFT its first guess. It also pushed the atoms around this vacancy to look for other minima, and the lowest that it reached in that way led DFT to the form that counts. Such a search can miss a still lower one. Also relaxed: the same site from its first guess, 0.36 eV higher (its largest move is Ta's 0.06 Å). That comparison is only on the relaxation's coarser k-points.", "The remaining notes are on the crystal's structure and ground state.", "Spin–orbit coupling takes the ground state's density of states at the Fermi level from 0.25 to 0.31 per eV per atom."]}, "run_times": {"this_property": ["The learned potential PET-OMat, relaxations of a supercell with a vacancy (71 atoms, 1 defect position): 33 s on 16 vCPUs (Intel Xeon).", "r²SCAN relaxation in a fixed cell, 3 runs (18 k-points): from 43 s (72 atoms, 4 steps) to 72 s (71 atoms, 6 steps) on 16 vCPUs (AMD EPYC), summing to 2.8 min.", "r²SCAN single point, 6 runs (71 atoms): from 34 s (18 k-points) to 2.1 min (144 k-points) on 16 vCPUs (AMD EPYC), summing to 7.2 min.", "r²SCAN single point, 2 runs (8 atoms): 11 s (162 k-points) and 26 s (1,296 k-points) on 4 vCPUs (AMD EPYC).", "Together these used 2.9 vCPU-hours.", "Its runs, timed or not, include those on the perfect crystal, but not any shared ones behind its element's energy."]}}